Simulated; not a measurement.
{"formula": "Ti4Fe2As3", "space_group": "Amm2", "property": "magnetic ground state among collinear orders", "method": {"name": "r²SCAN", "program": "dft", "known_error": "On metals of V to Ni other than oxides and halides in our tests, it told rightly whether a magnet has a net moment or is an antiferromagnet in 82 of 96, made strong magnets' net moments 14% too large on average, and gave moments to 13 of 22 that have no magnetic order. Its competing phases and elements may have used any of our builds. Put on one zero, their energies agreed within 0.13 meV per atom in nine of ten, but about one magnetic run in fifty ended in another state."}, "notes": ["The moments are spins alone, and a site's is that within a sphere whose radius is about 0.4 of its atom's shortest bond.", "A label such as Ti3 counts that element's sites, in the structure's order.", "r²SCAN puts the magnetic metals Cr, Fe and Co too low in energy beside many of their compounds, so one that has been made can seem unstable, most of all where that element is among its competing phases.", "Plain r²SCAN's moments in the antiferromagnetic metals that we tested were about right where the measured ones are large, but 1 to 2 μB too high where those are about 2 μB or less. Plain r²SCAN also gives moments, small or large, to many metals that have no magnetic order."], "caution": "Some of these results are doubtful; see the notes after them.", "values": {"magnetic_order": "antiferromagnetic", "kind_of_order_is_decided_in_this_method": true, "net_moment_μB_per_formula_unit": 0.0, "site_moments_μB": {"Ti3": [0.16, -0.16], "Fe": [2.36, -2.36]}, "list_of_orders": [{"order": "the ground state's order (spins opposed in all of the Fe–Fe pairs at 3.04 Å, none at 3.47 Å and all at 4.27 Å)", "energy_meV_per_magnetic_atom": -93}, {"order": "spins opposed in none of the Fe–Fe pairs at 3.04 Å, none at 3.47 Å and all at 4.27 Å", "energy_meV_per_magnetic_atom": -80}, {"order": "spins opposed in none of the Fe–Fe pairs at 3.04 Å, none at 3.47 Å and half at 4.27 Å", "energy_meV_per_magnetic_atom": -27}, {"order": "spins opposed in all of the Fe–Fe pairs at 3.04 Å, none at 3.47 Å and none at 4.27 Å", "energy_meV_per_magnetic_atom": -20}, {"order": "parallel spins", "energy_meV_per_magnetic_atom": 0}]}, "structure": {"cell": {"a": 3.494, "b": 11.382, "c": 6.628}, "sites": [["Ti", "2a", 0, 0, 0], ["Ti", "2b", 0.5, 0, 0.3431], ["Ti", "4d", 0, 0.2026, 0.3871], ["Fe", "4e", 0.5, 0.1288, 0.72], ["As", "2a", 0, 0, 0.6088], ["As", "4e", 0.5, 0.1681, 0.0885]], "relaxed_in": "r²SCAN", "starting_structure": "a calculated one, made by putting other elements into a structure from the Materials Project or the Crystallography Open Database and relaxing it with the learned potential PET-OMat"}, "ground_state": {"method": "r²SCAN", "program": "dft", "energy_above_hull_meV_per_atom": 47}, "notes_on_the_results": {"notes": ["By their coarse meshes of k-points, the list's energies can be several meV off.", "Spins are opposed in all of the Fe–Fe pairs at 2.93 Å and in none at 3.49 Å. The spins form alternating (010) layers, 2.8 to 2.9 Å apart.", "This is the lowest state found from 15 collinear starts. The list's distances and energies, per Fe, are from rougher runs with fewer k-points, on the structure relaxed from parallel spins. With the two compared states relaxed and with the full k-points, this state lies 106 meV per Fe below parallel spins. The list leaves out further states, from −10.9 up."]}}